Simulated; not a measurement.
{"series": "ZrO2 with n Si on cation sites, in a cell of 32 formula units, as a (111) film at -2% strain", "what_changes": "the number n", "about": "These values are gathered from the members' own records, and the series may have further members that aren't given here. A pair of members is compared in the methods that have both. The methods disagree on it if two put it in opposite orders, each by more than any stated margin, and it's otherwise too close to tell if one is within that margin. Signs are counted likewise. A percentage is null where the mean size is within the margin. Agreement between methods doesn't show that they're right.", "quantities": [{"quantity": "the tetragonal (P4₂/nmc) phase's energy over that of the polar phase in the film's named orientation, in meV per formula unit"}, {"quantity": "the best-oriented polar phase's energy over that of the polar phase in the film's named orientation, in meV per formula unit"}, {"quantity": "the polar phase's gap, in eV", "methods_and_checks": ["DFT, from structures that the learned potential PET-MAD proposed. Each semilocal functional has its own relaxations, and any other method is a single point on those of r²SCAN+rVV10. A film is a bulk cell, strained from its own composition's stress-free polar phase. The gap counts a defect's level. The nearest checks against measurements follow. The HSE06 gap, against a film of Hf0.5Zr0.5O2: 6% too high on 1 value (mark 10%). This met our marks."], "agreement": {"margin": 0.03, "all methods": {"on_each_pair's_order": {"agree": 1, "disagree": 0}}}}, {"quantity": "the barrier to uniform reversal across the cation planes, in meV per formula unit"}, {"quantity": "the barrier on the lowest free path found, in meV per formula unit"}, {"quantity": "the polarisation that reverses across the cation planes, in μC/cm²", "methods_and_checks": ["DFT, from structures that the learned potential PET-MAD proposed. Each semilocal functional has its own relaxations, and any other method is a single point on those of r²SCAN+rVV10. A film is a bulk cell, strained from its own composition's stress-free polar phase. The nearest checks against measurements follow, for r²SCAN+rVV10. The polarisation by the tetragonal route, against spontaneous ones inferred from Y-doped HfO2 films: 12% off on 3 values (mark 20%). This met our marks. That polarisation, against √3 times the remanent one of (111) HfO2 films with Ce, Y or Zr: 2.1 times as large on 5 values (mark 20%); the changes are 46% off; 2 of 2 go the right way. This missed our marks. A remanent value counts only the part of a film that is polar and switches."]}]}